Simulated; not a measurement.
{"formula": "Li8NpTe6", "space_group": "R-3", "property": "electric field gradients and quadrupole couplings", "method": {"name": "r²SCAN+rVV10", "program": "dft", "known_error": "In our tests on 74 crystals, none a known magnet or with a U, 83 quadrupole couplings lay typically 10% from the measured ones, but small ones can be far off, and in four salts with nearly degenerate d orbitals Fe's Mössbauer splittings were mostly 1.6 to 3 times too large."}, "notes": ["The gradients are for atoms at rest. Vzz is the tensor's principal value of largest size. A coupling is the size of eQVzz/h, for the isotope's tabulated quadrupole moment Q (Stone, IAEA, INDC(NDS)-0833, 2021). A site's number counts its element's sites in the structure's order.", "Spin–orbit coupling is left out, which can move the gradients at and beside Np and Te. In our tests it moved some heavy elements' by next to nothing, and Bi's in Bi₂Se₃ by over half.", "The remaining notes are on the crystal's structure and ground state.", "A partly filled 5f shell has several states in r²SCAN, and a calculation can end in one that is up to 0.1 eV per atom above the lowest, with another gap and another ranking of the magnetic orders.", "The ground state's moments on neptunium are the spins alone, without the orbital moments that spin–orbit coupling brings. The real moments on neptunium, and their order, may be quite different, or they may vanish.", "With moments on an open 5f shell, the gap in r²SCAN+rVV10 was typically one to two thirds of HSE06's in our tests, both without spin–orbit coupling, which may narrow them.", "With spin–orbit coupling a gap in r²SCAN+rVV10 is usually too narrow, so it needn't be nearer the real one than the gap without.", "r²SCAN+rVV10 can choose the wrong magnetic order, or give one to a crystal that really has none."], "caution": "Some of these results are doubtful; see the notes after them.", "values": {"sites": {"Li1": {"Vzz_1e21_V_per_m2": 0.007, "asymmetry": 0.01, "Vzz_axis": "along c", "isotope": "7Li", "quadrupole_coupling_size_MHz": 0.0069, "highest_NQR_line_MHz": 0.0035}, "Li2": {"Vzz_1e21_V_per_m2": 0.018, "asymmetry": 0.09, "Vzz_axis": "at 25° to its shortest bond (to Te)", "isotope": "7Li", "quadrupole_coupling_size_MHz": 0.017, "highest_NQR_line_MHz": 0.009}, "Np": {"Vzz_1e21_V_per_m2": null}, "Te": {"Vzz_1e21_V_per_m2": -2.71, "asymmetry": 0.89}}}, "structure": {"cell": {"a": 7.734, "c": 21.604}, "sites": [["Li", "6c", 0, 0, 0.3343], ["Li", "18f", 0.0043, 0.3277, 0.2096], ["Np", "3a", 0, 0, 0], ["Te", "18f", 0.0041, 0.3288, 0.0794]], "relaxed_in": "r²SCAN+rVV10", "starting_structure": "a calculated one from the Alexandria database"}, "ground_state": {"method": "r²SCAN+rVV10", "program": "dft", "energy_above_hull_meV_per_atom": 43, "magnetic_order": "antiferromagnetic"}, "notes_on_the_results": {"notes": ["In 10²¹ V/m², Vzz comes out as +1.11 (asymmetry 0.12) at Np. That isn't given as a value, since the f shell may be partly filled, and this calculation can't be relied on for which of its orbitals are filled.", "The gradients are those of the magnetic state, whose order, uneven filling of the orbitals or slight distortion can give a site a gradient or an asymmetry that the structure's symmetry forbids. Where it makes a site's atoms differ, the largest is given. Vzz runs from −2.71 to −2.59 at Te. An NQR line leaves out the hyperfine field of that order, which would split it.", "Where the asymmetry is near 1, Vzz's sign and axis say little.", "The remaining notes are on the crystal's structure and ground state.", "The ground state's band edges weren't searched for again with spin–orbit coupling, so its gap with that may be too wide."]}, "run_times": {"this_property": ["r²SCAN+rVV10 single point with electric field gradients (30 atoms, 64 k-points, spin-polarised): 3.9 min on 16 vCPUs (Intel Xeon)."]}}